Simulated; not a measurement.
{"series": "P in place of Te at the dislocations of CdTe", "what_changes": "the dislocation", "about": "These values are gathered from the members' own records, and the series may have further members that aren't given here. A pair of members is compared in the methods that have both. The methods disagree on it if two put it in opposite orders, each by more than any stated margin, and it's otherwise too close to tell if one is within that margin. Signs are counted likewise. A percentage is null where the mean size is within the margin. Agreement between methods doesn't show that they're right.", "quantities": [{"quantity": "the binding energy at the best place found, with the Fermi level at mid-gap unless a note says otherwise, in eV (positive for attraction)", "methods_and_checks": ["Plane-wave PAW DFT, on periodic arrays of dislocations 1 to 4 nm apart. r²SCAN relaxed the structures, and the other methods are single points. This kind of calculation missed its small check against measurements. In Si, r²SCAN binds neutral O 44% and neutral B 90% more strongly than measured, and neutral Au 53% more weakly, though measurements average over sites. A weaker check of sites, mostly against images of nitride alloys, passed with 9 of 10: in eight cases in GaN, AlN and diamond (four from one experiment) r²SCAN puts the solute on the observed side of the core, as its size alone would, and in GaN it picks the dislocation that gathers more Al, but not the one that gathers more Mg. Binding energies in other hosts, and the charge levels, are unchecked."], "members": [{"member": "30° Shockley partial (Cd core)", "note": "Its charge is −1 at the core and −1 in the perfect crystal. Its record lists doubts."}, {"member": "30° Shockley partial (Te core)", "note": "Its charge is +1 at the core and −1 in the perfect crystal. Its Fermi level is 57% of the way up the gap. Its record lists doubts."}, {"member": "Frank partial of interstitial type (Cd core)", "note": "Its charge is +1 at the core and −1 in the perfect crystal. Its Fermi level is 65% of the way up the gap. Its record lists doubts.", "r²SCAN": 0.3, "dielectric-dependent r²SCAN hybrid": 0.23}, {"member": "Frank partial of interstitial type (Te core)", "note": "Its charge is −1 at the core and −1 in the perfect crystal. Its record lists doubts.", "r²SCAN": 0.61, "HSE06": 0.7, "dielectric-dependent r²SCAN hybrid": 0.7}, {"member": "perfect screw dislocation (shuffle set)", "note": "Its charge is +1 at the core and −1 in the perfect crystal. Its record lists doubts.", "r²SCAN": -0.16, "HSE06": 0.31, "dielectric-dependent r²SCAN hybrid": 0.06}]}]}